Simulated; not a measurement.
{"formula": "InSnBr2F", "space_group": "P2_1/m", "property": "effective masses", "method": {"name": "r²SCAN+rVV10 without spin–orbit coupling or phonons, as the bare bands' conductivity masses, averaged over each edge's carriers at 300 K", "program": "The DFT code and BoltzTraP2 26.3.1", "known_error": "In our tests against HSE06 with spin–orbit coupling, r²SCAN's mean masses were 8% off for the electrons of 12 semiconductors and 13% off for the holes of nine, which were mostly too light."}, "notes": ["The layers lie in the ab plane.", "A carrier's mass is the harmonic mean over directions.", "The distance to the next band is the least at one k-point, among the states within 0.1 eV of the edge.", "Spin–orbit coupling on its heavy atoms can change the masses markedly.", "Coordinates of k are in the reciprocal axes of the conventional cell.", "The remaining notes are on the crystal's structure and ground state.", "The gap of a halide in r²SCAN+rVV10 is typically 25 to 35% too narrow, by our tests."], "structure": {"cell": {"a": 8.009, "b": 4.265, "c": 8.41, "beta": 107.77}, "sites": [["In", "2e", 0.1776, 0.25, 0.3915], ["Sn", "2e", 0.6422, 0.25, 0.1628], ["Br", "2e", 0.129, 0.25, 0.8792], ["Br", "2e", 0.5436, 0.25, 0.7003], ["F", "2e", 0.806, 0.25, 0.4057]], "relaxed_in": "r²SCAN+rVV10", "starting_structure": "a calculated one from the Alexandria database"}, "values": {"electron_mass_mₑ": 0.4, "electron_masses_by_direction_mₑ": {"along b": 0.3, "at 14° from [10−1]": 0.45, "at 11° from [101]": 0.52}, "electron_mass_within_layers_mₑ": 0.37, "electron_density_of_states_mass_mₑ": 0.66, "effective_density_of_conduction_states_at_300_K_per_cm3": 1.4e+19, "conduction_bottom_at": "zone-boundary point k = (0, 0.5, 0.5)", "distance_to_the_next_conduction_band_eV": 0.0, "hole_mass_mₑ": 0.64, "hole_masses_by_direction_mₑ": {"along b": 0.38, "at 5° from a": 0.53, "at 5° from the normal to the ab plane": 6.5}, "hole_mass_within_layers_mₑ": 0.44, "hole_density_of_states_mass_mₑ": 1.3, "effective_density_of_valence_states_at_300_K_per_cm3": 3.7e+19, "valence_top_at": "Γ", "distance_to_the_next_valence_band_eV": 0.1}, "ground_state": {"method": "r²SCAN+rVV10", "program": "dft", "energy_above_hull_meV_per_atom": 45, "magnetic_order": "none"}, "run_times": {"this_property": ["r²SCAN+rVV10 single point with band energies, 6 runs (10 atoms, 36 k-points): from 7 s (bands at 129 k-points) to 22 s (bands at 320 k-points) on 16 vCPUs (Intel Xeon), summing to 87 s.", "r²SCAN+rVV10 single point with band energies (10 atoms, 36 k-points, bands at 2 k-points): 11 s on 4 vCPUs (Intel Xeon).", "BoltzTraP2, band interpolation and Boltzmann transport (10 atoms, 4 bands, 698 irreducible k-points): 22 s on 4 vCPUs (AMD EPYC).", "Together these used 25 vCPU-minutes."]}}